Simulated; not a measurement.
{"formula": "CaGeO3", "space_group": "P-1", "property": "point defect", "of": {"defect": "interstitial Ge"}, "method": {"name": "r²SCAN supercell at one k-point, searched from several starting structures in PBEsol, corrected for its size, and set against HSE06's band edges", "program": "VASP 6.6.1, with our DFT code for the band edges and the permittivity, and pydefect 0.10.1 for the correction"}, "notes": ["Charges from +4 to 0 were calculated, in a supercell of 90 atoms whose images lie 10.7 Å apart. There, at one mean-value k-point, away from Γ, VASP relaxed 19 defect structures with PBEsol, and then, with r²SCAN, the best at each charge that the defect held. A relaxation stops, often at its first step in the second functional, once it is predicted to gain under 4 meV more in the first or 8 meV in the second, and that gain is counted. One that runs out of steps may have up to 50 meV left. The size correction (after Kumagai and Oba) uses a static permittivity of 8.3 to 14.5 by axis.", "Only its likeliest places were calculated, so a lower one may have been missed. Only the nearest neighbours are listed, so longer bonds may be left out.", "The remaining notes are on the crystal's structure and ground state.", "A crystal with this formula and space group has been made, but this one began from another, predicted structure, and needn't have the same arrangement of atoms.", "The gap in r²SCAN is typically 20 to 30% too narrow, by our tests."], "caution": "Some of these results are doubtful; see the notes after them.", "values": {"stable_charges": null, "transition_levels": null, "formation_energy_with_fermi_level_at_valence_band_top_eV": null, "formation_energy_with_fermi_level_in_mid_gap_eV": null}, "structure": {"cell": {"a": 6.835, "b": 6.846, "c": 9.399, "alpha": 84.84, "beta": 70.65, "gamma": 77.32}, "sites": [["Ca", "2i", 0.0652, 0.4325, 0.1678], ["Ca", "2i", 0.2436, 0.2746, 0.4924], ["Ca", "2i", 0.2821, 0.8932, 0.8681], ["Ge", "2i", 0.1505, 0.9091, 0.2162], ["Ge", "2i", 0.2781, 0.7748, 0.4965], ["Ge", "2i", 0.4786, 0.4427, 0.8093], ["O", "2i", 0.0288, 0.2451, 0.7408], ["O", "2i", 0.0905, 0.1015, 0.0964], ["O", "2i", 0.0947, 0.6247, 0.5651], ["O", "2i", 0.1984, 0.9793, 0.3776], ["O", "2i", 0.2246, 0.5455, 0.9171], ["O", "2i", 0.3617, 0.8837, 0.6165], ["O", "2i", 0.3737, 0.3717, 0.2286], ["O", "2i", 0.4096, 0.7788, 0.104], ["O", "2i", 0.4803, 0.358, 0.634]], "relaxed_in": "r²SCAN", "starting_structure": "a calculated one from the Alexandria database"}, "ground_state": {"method": "r²SCAN", "program": "our DFT code", "energy_above_hull_meV_per_atom": 21, "magnetic_order": "none"}, "notes_on_the_results": {"notes": ["The band edges are HSE06's, by our DFT code, 5.2 eV apart. Aligned by the mean electrostatic potential, HSE06's valence-band top lies 0.78 eV below r²SCAN's, and its conduction-band bottom 0.32 eV above r²SCAN's, whose gap is 4.13 eV with the supercell's settings. Unless it is said below, a deep level stays put while those edges move, so its depth changes by that edge's shift.", "The defect's levels aren't settled, since at a charge of +4 the whole cell rearranged. Started from the same rearrangement, the perfect supercell gains nothing that matters in PBEsol, so the rearrangement is the defect's own, and reaches too far for this cell.", "The study goes on without counting those runs of the defect, so none of the numbers below is settled. As the Fermi level rises through the gap, the defect's charge goes from +4 to +2, then 0. (+4/+2) lies 1.59 eV above the valence-band top and 3.63 eV below the conduction-band bottom. It takes more than one electron at once (negative U), and there the charge +3 lies 0.62 eV higher. (+2/0) lies 3.56 eV above the valence-band top and 1.66 eV below the conduction-band bottom. It takes more than one electron at once (negative U), and there the charge +1 lies 1.38 eV higher.", "At a charge of +2, it has 3 O at 1.90 to 2.01 Å. At a charge of +4, it has 5 O at 1.82 to 1.97 Å, and one Ca atom has moved 1.8 Å away from it. At a charge of 0, it has 3 O at 1.81 to 2.09 Å, and one O atom has moved 2.0 Å off its site.", "Formation energy, not settled: 1.42 eV with the Fermi level in mid-gap (−6.99 eV at the valence-band top and 3.32 eV at the conduction-band bottom), under the conditions of growth that favour the defect most, with a chemical potential, counted from the element at 0 K, of 0.00 eV for Ge, in equilibrium with elemental Ge. Under the conditions that favour it least, it costs 3.45 eV more. Where the energy is below zero, the defect would form until it had moved the Fermi level. These energies put the crystal 12 meV per atom above its competing phases of other formulas, which is within the functional's error, so it is taken as level with them, which narrows the chemical potentials' range or fixes them.", "At a charge of +4 at least one starting structure didn't settle, or rearranged the whole cell, and is left out. No run was made at a negative charge, since the search stops where PBEsol shows no level of the defect's own for more electrons, so such a state isn't ruled out.", "These further numbers aren't settled. Another state at a charge of +4 isn't counted, since the whole cell rearranged. If it is counted, then by r²SCAN's own states, at +4, +3, +2, +1 and 0, (+4/+2) lies 1.75 eV above the valence-band top.", "The remaining notes are on the crystal's structure and ground state.", "The crystal lies 21 meV per atom above another structure of this formula, one from the Materials Project in space group I4_1/a."], "on_the_method": {"known_error": "This sort of defect wasn't checked systematically, but donors' levels deeper than 0.1 eV were 0.4 eV from measured ones on average, and anion vacancies' 0.6 eV; formation energies were 0.5 eV off for Schottky and Frenkel pairs, nearly all in halides, and a like calculation of neutral oxygen vacancies was 0.8 eV off."}}, "run_times": {"this_property": ["Our DFT code, r²SCAN single point (30 atoms, 24 k-points): 34 s on 4 vCPUs (Intel Xeon).", "Our DFT code, HSE06 single point with band energies (30 atoms, 18 k-points, bands at 3 k-points): 4.2 min on 16 vCPUs (Intel Xeon).", "Our DFT code, r²SCAN single point with band energies (30 atoms, 60 k-points, bands at 4 k-points): 9 s on 16 vCPUs (AMD EPYC).", "Our DFT code, r²SCAN DFPT Γ-point phonons, permittivity and Born charges with their ground state (30 atoms, 24 k-points, further k-points of its own for the field's response): 79 s on 16 vCPUs (AMD EPYC).", "pydefect, finite-size charge corrections, 19 runs: 2 to 3 s each on 4 vCPUs, summing to 45 s.", "Its runs, timed or not, include those on the perfect crystal, and any on an element, but not those behind its hull of competing phases."]}}